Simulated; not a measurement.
{"step": "SiH3Cl* → SiH3* + Cl*", "covered_by": "F*, 24 in the cell, or 17.7 a nm²", "face": "Mo₃Si(110)", "about": "Part of a network of reactions for the thermal atomic layer deposition of Mo3Si on itself. The slab was cut from the crystal at rev-vdW-DF2's lattice (a = 4.891 Å), and is 6.7 Å thick, with its lowest 44% of atoms held and Si outermost. In rev-vdW-DF2 it had the lowest surface energy of 15 endings of 5 low-index faces that aren't polar, each in its smallest cell, at chemical potentials midway between those of the film's equilibria with its two neighbouring solids. In rev-vdW-DF2's tests of this slab with Cl, CO and an adatom, a finer k-mesh than the energies' moved an energy of adsorption by up to 0.008 eV (0.5%), a wider cell (where the site was the same) by 0.005 eV (0.3%), and more held layers by 0.05 eV (3.1%), where the percentages are of those energies' mean size.", "method": "Plane-wave PAW DFT in our DFT code. rev-vdW-DF2 made the structures and vibrations, from starts that learned potentials proposed, and r²SCAN+rVV10, optB88-vdW and RPBE are single points on those structures. optB88-vdW is close kin to rev-vdW-DF2, so their agreement shows little. RPBE has no dispersion, so it binds large fragments too weakly, to the slab and to each other. A star marks what is adsorbed. Energies are electronic, with no zero-point energy unless they say so. PET-MAD ran with D3 dispersion. The slab is Mo48Si24, with its lowest 32 atoms held, in a cell of 1.35 nm² by 25 Å, with a dipole correction. Its k-mesh is 2×2 shifted for structures and 3×3 shifted for energies, which are extrapolated from a Gaussian smearing of 0.2 eV. Each energy had a search for lower electronic states. rev-vdW-DF2's also tested for a magnet, and the other methods have spin only where it found one. In a bond or a structure the slab's atoms are marked (s) and the layer's (l), and z is from the slab's highest atom under the layer alone. Atoms count as bonded within 1.22 times the sum of their covalent radii plus 0.1 Å, and hollows of different stacking aren't told apart. Wavenumbers are with the slab held still, so by the reduced mass the stretch of a bond to one of its atoms is too low, by up to about half where that atom is much the lighter. The layer is held still too, so the stretch of a heavy atom's bond to one of its light atoms can be several times too low. The layer's copies are spectators, and whatever the equation names is added to them. Every structure has that same count, which stay whole on the slab but are arranged anew, and its energy is taken against the layer alone, as its own search arranged it, which needn't be the lowest way. What is added can squeeze the spectators into the rest of a small cell, which can cost more than on a wide face at this coverage. Only a metal atom that is added, bare or in a complex, may bond to spectators, and not if one of its ligands is their like. Any other bond to one counts as another species, and so as another step. Whether such a layer would form, or last at a process's temperature, isn't tested here. Each reactant and product is at its lowest found, in a cell of its own with the whole layer. But SiH3Cl* was sought by landing the free molecule, so a lower form may lie behind a barrier. A path may pass through such a form, and the values still count from the given one.", "the_layer_alone_in_rev-vdW-DF2": {"copies_by_their_bonds": {"F to 1 Mo and 1 Si": 16, "F to 1 Si": 8}, "it_rebuilds_the_face": "It moves atoms of the slab by up to about 0.9 Å."}, "search": "The learned potential PET-MAD began 36 scans and 80 guesses with the bonds half made, tried tops in 64 further arrangements of the spectators, and refined the lowest.", "known_errors": ["Against 15 barriers of small molecules on Ru, Rh, Ir and NiAl, derived from measurements (three are those of functionals that match molecular beams, one of them RPBE), the mean absolute error was 0.41 eV (46% of the mean size) in rev-vdW-DF2, 0.50 (55%) in r²SCAN+rVV10, 0.35 (39%) in optB88-vdW and 0.16 (18%) in RPBE. On average rev-vdW-DF2 put the 7 from the gas 0.56 eV (77%) too low, the 5 splittings on the surface 0.29 eV (31%) too low and the 3 recombinations 0.28 eV (22%) too high. In rev-vdW-DF2, 29 differences between them of over 0.2 eV (0.87 on average) were 58% off, and 86% had the right sign. So rev-vdW-DF2 missed our pass mark (0.2 eV and 25%, with differences under 50% off and 85% right in sign). RPBE met it. Trends between faces are barely tested. No measured case had a halogen, a precursor or a large ligand, or was on Mo or a silicide.", "That check is of clean faces. Among spectators only two values were checked, water's binding among O on Ru and CO's barrier to burning among O on Rh (with 0.44 of a layer, against the measured 0.5), and the mean absolute error was 0.18 eV (20% of the mean size) in rev-vdW-DF2, 0.33 (37%) in r²SCAN+rVV10, 0.18 (21%) in optB88-vdW and 0.27 (30%) in RPBE. These are too few for a pass.", "A lower arrangement may exist. A fragment that is no step's reactant has seldom had such a start.", "Of 161 random states and tops on covered faces, a search twice as long from another seed found one lower by over 0.1 eV for 29 (18%), by 1.12 eV at most, and only a higher one for 25. It found one for 1 of the 2 that had none.", "In 14 random cases with no spin in the narrower cells, VASP's r²SCAN+rVV10 gave the saddles' heights over their two ends within 0.008 eV of this program's on average (1.0% of their mean size), and 0.04 eV at worst."], "outcome": "Its barrier is unknown, which doesn't show that the step is slow. The search with the potential found no path from these reactants to these products. That may mean that the layer leaves it no room or reacts with it, or only that the search failed.", "reaction_energy_eV": {"covered": {"rev-vdW-DF2": 2.46, "r²SCAN+rVV10": 2.56, "optB88-vdW": 2.17, "RPBE": 3.14, "range": "0.97 eV, 38% of their mean size (0.39 eV without RPBE)", "signs": "agree"}, "clean": {"rev-vdW-DF2": 0.08, "r²SCAN+rVV10": 0.09, "optB88-vdW": 0.13, "RPBE": 0.23}}, "notes": ["SiH3Cl* is bound differently on the clean face (Si to 2 Mo and 2 Si; H to 1 Mo (×2)), so the two faces' values are of unlike states."], "notes_on_the_results": {"doubts": ["SiH3Cl*, with the layer, moves an atom of the slab by about 0.94 Å, so it doesn't simply lie on the face as that was cut.", "Cl*, with the layer, moves an atom of the slab by about 1.78 Å, so it doesn't simply lie on the face as that was cut.", "SiH3*, with the layer, moves an atom of the slab by about 1.32 Å, so it doesn't simply lie on the face as that was cut."]}, "run_times": ["a search for a fragment's layers with the learned potential PET-MAD (104 atoms): 5,550 s on 16 vCPUs (AMD EPYC).", "anneals by molecular dynamics, and relaxations with a learned potential, and not DFT (96 atoms): 98 s on one shared H100.", "relaxations with a learned potential, and not DFT (96 atoms): 2 s on one shared H100.", "rev-vdW-DF2 relaxation of a slab in our DFT code, 4 runs (96 atoms): 118 to 146 s each on 16 vCPUs (AMD EPYC).", "rev-vdW-DF2 single point on a slab in our DFT code, with a search for lower electronic states (96 atoms): 389 s on 16 vCPUs (AMD EPYC).", "a search for a fragment's poses with the learned potential PET-MAD (77 atoms): 253 s on 16 vCPUs (AMD EPYC).", "a search for a step's saddles with the learned potential PET-MAD, 2 runs (77 to 101 atoms): 571 to 1,880 s each on 16 vCPUs (AMD EPYC, Intel Xeon).", "a search for a fragment's poses among spectators with the learned potential PET-MAD (101 atoms): 1,501 s on 16 vCPUs (AMD EPYC)."]}